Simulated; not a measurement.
{"formula": "K4PaTa3O12", "space_group": "Im-3m", "property": "relaxed structure and formation energy", "method": {"name": "r²SCAN", "program": "dft", "known_error": "On compounds of Pa to Cm in our tests, with or without rVV10, it missed over 50 measured formation enthalpies by 0.07 to 0.08 eV per atom and 147 volumes by 2.2% on average. Its competing phases and elements may have used any of our builds. Put on one zero, their energies agreed within 0.13 meV per atom in nine of ten, but about one magnetic run in fifty ended in another state."}, "notes": ["A learned potential took the relaxation's first steps, and DFT finished it. No distortion of lower symmetry was looked for, except any that an order of spins or orbitals brings, so the crystal may be unstable against one.", "The values with spin–orbit coupling rest on a further run, with no atom moved. All the others leave it out. With Pa to Cm we haven't tested the coupling's effect on the formation energy against measurement, and it can differ much between functionals and between programs.", "The hull is built from a list of measured and predicted phases of these elements, in the same method. Most of those were relaxed by a learned potential and then loosely by DFT, which in a few left the potential's cell as it was.", "In our tests the cohesive energies of 22 transition metals missed by 0.4 eV per atom on average, and a compound carries its elements' errors in proportion.", "In our tests the cohesive energies of Th to Cm missed by up to 1 eV per atom.", "A label such as O1 counts that element's sites, in the structure's order.", "The formation energy is relative to bcc K, tetragonal Pa, bcc Ta and O₂ molecules.", "Our list of phases has no other structure of this formula, so none was compared.", "Few compounds of Pa have been made, so a missing competing phase is likelier than usual.", "Protactinium has no stable isotope, so this crystal is radioactive.", "Where empty 5f levels set the gap, that in r²SCAN can be far narrower than a hybrid functional's, and we haven't tested it against measurement.", "With spin–orbit coupling a gap in r²SCAN is usually too narrow, so it needn't be nearer the real one than the gap without."], "caution": "Some of these results are doubtful; see the notes after them.", "values": {"formation_energy_eV_per_atom": -3.005, "energy_above_hull_meV_per_atom": 33, "cohesive_energy_eV_per_atom": 6.39, "band_gap_eV": 3.19, "density_g_per_cm3": 6.83, "volume_Å3_per_atom": 13.64, "magnetic_order": "none", "formation_energy_with_spin_orbit_eV_per_atom": -3.008, "band_gap_with_spin_orbit_eV": 3.03, "dimensions_of_bonding": 3, "is_polar": false, "nearest_neighbours_Å": {"Ta–O": 1.95, "Pa–O": 2.14, "K–O": 2.89}, "neighbours": {"K": "12 O at 2.89 Å [KO₁₂ cuboctahedron]", "Pa": "6 O at 2.14 Å [PaO₆ octahedron]", "Ta": "6 O (2 at 1.95 and 4 at 2.04 Å) [TaO₆ octahedron]", "O1": "2 Ta at 2.04 Å (180° apart) and 4 K at 2.89 Å", "O2": "1 Ta at 1.95 Å, 1 Pa at 2.14 Å and 4 K at 2.89 Å"}, "shortest_distances_of_other_pairs_Å": {"K–Pa": 3.54, "K–Ta": 3.54}, "lowest_mixture_of_other_formulas": [{"formula": "KTaO3", "space_group": "Pm-3m", "share_of_atoms": 0.75, "formation_energy_eV_per_atom": -2.928, "structure_is_from": "the Materials Project"}, {"formula": "KPaO3", "space_group": "Pm-3m", "share_of_atoms": 0.25, "formation_energy_eV_per_atom": -3.368, "structure_is_from": "the Materials Project"}], "energy_above_that_mixture_meV_per_atom": 33}, "structure": {"cell": {"a": 8.171}, "sites": [["K", "8c", 0.25, 0.25, 0.25], ["Pa", "2a", 0, 0, 0], ["Ta", "6b", 0, 0.5, 0.5], ["O", "12d", 0.25, 0, 0.5], ["O", "12e", 0.2618, 0, 0]], "relaxed_in": "r²SCAN", "before_relaxation": {"source": "a calculated one from the Alexandria database", "space_group": "Im-3m", "cell": {"a": 8.245}, "sites": [["K", "8c", 0.25, 0.25, 0.25], ["Pa", "2a", 0, 0, 0], ["Ta", "6b", 0, 0.5, 0.5], ["O", "12d", 0.25, 0, 0.5], ["O", "12e", 0.2612, 0, 0]]}}, "notes_on_the_results": {"notes": ["Through its 6 O, Pa shares corners with 6 Ta. Through its 6 O, Ta shares corners with 2 Pa and 4 Ta (Ta–O–Ta 180°). That count leaves out K.", "No moments survive from a start with parallel spins.", "Whether the band gap is direct is left open, since the calculated cell is nearly 4 copies of a smaller one, whose bands it folds together."]}, "run_times": {"relaxation_and_ground_state": ["The learned potential PET-MAD, first guess at the structure, which DFT may not use (20 atoms): 12 s on 4 vCPUs (AMD EPYC).", "r²SCAN single point, 3 runs (20 atoms): from 7 s (3×3×3 k-mesh) to 17 s (32 k-points, spin-polarised) on 4 vCPUs (Intel Xeon), summing to 38 s.", "r²SCAN relaxation (20 atoms, 32 k-points, 4 steps): 15 s on 4 vCPUs (Intel Xeon).", "r²SCAN single point with band energies, 2 runs (20 atoms, 32 k-points): 7 s (bands at 4 k-points) and 11 s (bands at 19 k-points) on 4 vCPUs (Intel Xeon).", "r²SCAN+SOC single point with band energies, 2 runs (20 atoms, 3×3×3 k-mesh): 11 s (bands at 6 k-points) and 16 s (with a search for the band edges over many further k-points) on 16 vCPUs (Intel Xeon).", "Together these used 13 vCPU-minutes."]}}